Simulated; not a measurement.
{"series": "Permittivity and gap: anatase TiO₂ with 1 M for Ti and 1 Sb for Ti in 8 formula units, in the lowest arrangement found, stress-free", "what_changes": "M", "about": "These values are gathered from the members' own records, and the series may have further members that aren't given here. A pair of members is compared in the methods that have both. The methods disagree on it if two put it in opposite orders, each by more than any stated margin, and it's otherwise too close to tell if one is within that margin. Signs are counted likewise. A percentage is null where the mean size is within the margin. Agreement between methods doesn't show that they're right.", "quantities": [{"quantity": "1000 over the mean static permittivity"}, {"quantity": "the permittivity between fields of ±1 MV/cm along the most polarisable axis", "methods_and_checks": ["DFT in VASP at 0 K, in small ordered cells, from structures that the learned potential PET-MAD proposed. Each functional has its own relaxations. Of the checks against measurements that bear on such cells, r²SCAN+rVV10 passed none and missed 1, as the members' records say. A doped cell is one arrangement in one shape of cell, either of which can decide the sign of a change."], "agreement": {"margin": 2.0, "all methods": {"on_each_pair's_order": {"agree": 15, "disagree": 0}}, "LDA against r²SCAN+rVV10": {"on_each_pair's_order": {"agree": 15, "disagree": 0}, "mean_difference": -10.0, "mean_absolute_difference_as_percent_of_the_mean_size": 16.6}}}, {"quantity": "the gap, in eV", "methods_and_checks": ["DFT in VASP at 0 K, in small ordered cells, from structures that the learned potential PET-MAD proposed. Each functional has its own relaxations, but for the hybrids and any G₀W₀, which are on the r²SCAN+rVV10 structures. Of the checks against measurements that bear on such cells, HSE06 passed 1 and missed none, as the members' records say. A doped cell is one arrangement in one shape of cell, either of which can decide the sign of a change."], "agreement": {"margin": 0.02, "all methods": {"on_each_pair's_order": {"agree": 6, "disagree": 4, "too_close_to_tell": 5}}, "LDA against r²SCAN+rVV10": {"on_each_pair's_order": {"agree": 11, "disagree": 0, "too_close_to_tell": 4}, "mean_difference": -0.422, "mean_absolute_difference_as_percent_of_the_mean_size": 16.2}, "HSE06 against r²SCAN+rVV10": {"on_each_pair's_order": {"agree": 8, "disagree": 0, "too_close_to_tell": 7}, "mean_difference": 1.18, "mean_absolute_difference_as_percent_of_the_mean_size": 45.2}, "dielectric-dependent hybrid against r²SCAN+rVV10": {"on_each_pair's_order": {"agree": 6, "disagree": 3, "too_close_to_tell": 6}, "mean_difference": 1.2, "mean_absolute_difference_as_percent_of_the_mean_size": 46.1}}}]}